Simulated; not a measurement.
{"formula": "La4RhSe2S", "space_group": "P2/m", "property": "electric field gradients and quadrupole couplings", "method": {"name": "r²SCAN+rVV10", "program": "dft", "known_error": "In our tests on 74 crystals, 83 quadrupole couplings of various elements lay typically 10% from the measured ones, and within 25% four times in five, though small ones can be far off."}, "notes": ["The gradients are for atoms at rest. Vzz is the tensor's principal value of largest size. A coupling is the size of eQVzz/h, for the isotope's tabulated quadrupole moment Q (Stone, IAEA, INDC(NDS)-0833, 2021). A site's number counts its element's sites in the structure's order."], "caution": "Some of these results are doubtful; see the notes after them.", "structure": {"cell": {"a": 7.428, "b": 4.166, "c": 7.51, "beta": 109.97}, "sites": [["La", "2m", 0.2574, 0, 0.7588], ["La", "2n", 0.2303, 0.5, 0.2243], ["Rh", "1a", 0, 0, 0], ["Se", "1f", 0, 0.5, 0.5], ["Se", "1g", 0.5, 0, 0.5], ["S", "1e", 0.5, 0.5, 0]], "relaxed_in": "r²SCAN+rVV10", "starting_structure": "a calculated one from the Alexandria database"}, "values": {"sites": {"La1": {"Vzz_1e21_V_per_m2": -2.43, "asymmetry": 0.49, "Vzz_axis": "along its bonds to Rh and Se", "isotope": "139La", "quadrupole_coupling_size_MHz": 12.1, "highest_NQR_line_MHz": 2.53}, "La2": {"Vzz_1e21_V_per_m2": 1.95, "asymmetry": 0.92, "Vzz_axis": "along b", "isotope": "139La", "quadrupole_coupling_size_MHz": 9.72, "highest_NQR_line_MHz": 1.89}, "Rh": {"Vzz_1e21_V_per_m2": -13.6, "asymmetry": 0.17}, "Se1": {"Vzz_1e21_V_per_m2": 1.4, "asymmetry": 0.34}, "Se2": {"Vzz_1e21_V_per_m2": 1.07, "asymmetry": 0.2}, "S": {"Vzz_1e21_V_per_m2": 0.83, "asymmetry": 0.29, "isotope": "33S", "quadrupole_coupling_size_MHz": 1.39, "highest_NQR_line_MHz": 0.704}}}, "ground_state": {"method": "r²SCAN+rVV10", "program": "dft", "energy_above_hull_meV_per_atom": 45, "magnetic_order": "none"}, "notes_on_the_results": {"notes": ["At Rh, Se1, Se2 and S, a coarser mesh of k-points may change the gradient by up to a quarter, or by 0.04 × 10²¹ V/m² where it is small.", "Where the asymmetry is near 1, Vzz's sign and axis say little."]}, "run_times": {"this_property": ["r²SCAN+rVV10 single point with electric field gradients, 2 runs (8 atoms): 24 s (864 k-points) and 41 s (1,760 k-points) on 16 vCPUs (AMD EPYC)."]}}